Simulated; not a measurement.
{"formula": "CeYbSi2O7", "space_group": "C2", "property": "Bader charges", "method": {"name": "r²SCAN+U (U = 1 eV on Ce), with Bader's analysis of the density", "program": "our DFT code", "known_error": "In our tests on over 100 crystals, our DFT code's and VASP's mean charges of an element differed by 0.01 e in the median, and by about 0.3 e at most, in perchlorates, where our DFT code's match a calculation with all the electrons."}, "notes": ["Sites are numbered by element in the order of the structure's list, and are given only where an element's atoms differ by 0.05 e or more.", "A Bader charge is not an oxidation state: in a salt it's usually smaller, and in an alloy it also counts how the atoms share the space.", "Our own script averages the atoms' charges, and gives any maximum of the density on a bond between two like atoms of a non-metal or metalloid to those atoms.", "Electrons between the atoms, as in an electride, count as an atom's unless the density has a maximum there.", "The values leave out spin–orbit coupling.", "The remaining notes are on the crystal's structure and ground state.", "r²SCAN binds trivalent Yb too weakly, by about 0.6 eV for each Yb atom beyond its usual error, and divalent YbCl₂ by 0.4, in our tests against measurement. It also puts Yb's filled 4f levels too high, which narrows the gap of a compound of divalent Yb or closes it.", "r²SCAN+U can choose the wrong magnetic order, or give one to a crystal that really has none."], "caution": "The crystal's structure or ground state is in some doubt; see the notes after the results.", "values": {"mean_charges_e": {"Ce": 2.32, "Yb": 2.13, "Si": 3.32, "O": -1.58}, "charges_of_unlike_sites_e": {"O1": -1.71, "O2": -1.56, "O3": -1.56, "O4": -1.58}, "mean_basin_volumes_Å3": {"Ce": 17.9, "Yb": 13.3, "Si": 2.8, "O": 15.8}}, "structure": {"cell": {"a": 6.998, "b": 9.099, "c": 4.729, "beta": 101.33}, "sites": [["Ce", "2a", 0, 0, 0], ["Yb", "2a", 0, 0.3909, 0], ["Si", "4c", 0.2148, 0.7026, 0.4156], ["O", "2b", 0, 0.7292, 0.5], ["O", "4c", 0.1262, 0.1987, 0.2845], ["O", "4c", 0.2487, 0.8455, 0.2225], ["O", "4c", 0.22, 0.552, 0.2313]], "relaxed_in": "r²SCAN+U (U = 1 eV on Ce)", "starting_structure": "a calculated one from the Alexandria database"}, "ground_state": {"method": "r²SCAN+U", "program": "our DFT code", "energy_above_hull_meV_per_atom": 2, "magnetic_order": "antiferromagnetic"}, "notes_on_the_results": {"notes": ["The remaining notes are on the crystal's structure and ground state.", "The crystal's relaxation moved far from the starting structure.", "The ground state's Fermi level lies less than 0.1 eV above a gap of about 0.9 eV, with 2 electrons between them for every 22 atoms, and less than 0.1 eV below a gap of about 1.7 eV, with 2 holes between them for every 22 atoms.", "The crystal comes out as a metal with its U, which suits insulators: a U favours moments, and an order of charges or orbitals that would open a gap can be missed."]}, "run_times": {"this_property": ["Our DFT code, r²SCAN+U single point with Bader charges, with its SCF unconverged (22 atoms, 336 k-points, spin-polarised): 54 min on 16 vCPUs (Intel Xeon).", "Our DFT code, r²SCAN+U single point with Bader charges (22 atoms, 336 k-points, spin-polarised): 31 min on 32 vCPUs (Intel Xeon).", "Together these used 31 vCPU-hours."]}}